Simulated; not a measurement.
{"formula": "Ca2In2O5", "space_group": "Ima2", "property": "elastic stiffness", "method": {"name": "r²SCAN, from the stresses under small strains with the atoms relaxed, at 0 K", "program": "dft", "known_error": "In our tests of r²SCAN on semiconductors and insulators without moments, the bulk modulus was typically 6% from the measured one (167 crystals), and the shear modulus 4%, mostly too high (57)."}, "notes": ["The remaining notes are on the crystal's structure and ground state.", "The gap of an oxide of Zn, Cd, In or tetravalent Sn in r²SCAN is often half the real one."], "caution": "Some of these results are doubtful; see the notes after them.", "structure": {"cell": {"a": 15.039, "b": 5.889, "c": 5.76}, "sites": [["Ca", "8c", 0.1103, 0.0164, 0], ["In", "4a", 0, 0, 0.4731], ["In", "4b", 0.25, 0.547, 0.0196], ["O", "4b", 0.25, 0.619, 0.38], ["O", "8c", 0.0335, 0.7393, 0.2292], ["O", "8c", 0.1395, 0.1137, 0.4018]], "relaxed_in": "r²SCAN", "starting_structure": "a guess, made by putting other elements into another crystal's structure, and relaxing or resizing it with learned potentials"}, "values": {"bulk_modulus_GPa": null, "shear_modulus_GPa": null, "young_modulus_GPa": null, "poisson_ratio": null, "elastically_stable": null, "elastic_constants_GPa": null, "density_g_per_cm3": 5.08}, "ground_state": {"method": "r²SCAN", "program": "dft", "energy_above_hull_meV_per_atom": 101, "magnetic_order": "none"}, "notes_on_the_results": {"notes": ["A strain of about 1% moves atoms by up to 0.51 Å, and that cell ends about 5 meV per atom below the relaxed crystal. So the crystal is unstable, or only a small barrier keeps it from a lower structure, and there are no reliable elastic constants. Atoms of the site O2, counting that element's sites in the structure's order, move furthest, one of them roughly along [1−22], under the strain ε₂ = +1%, ε₅ = −1.5% (x along a and y in the plane of a and b).", "A linear fit to the stresses all the same gives, in GPa, C₁₁ = 160, C₁₂ = 71.9, C₁₃ = 71.2, C₂₂ = 149, C₂₃ = 78.4, C₃₃ = 208, C₄₄ = 24.8, C₅₅ = −15.5, C₆₆ = 40.6 (atoms relaxed under strains of about 1%, x along a and y in the plane of a and b). By those the crystal would be mechanically unstable, but such a fit can't show that it is. These numbers may be far off, and don't count as results.", "That fit includes the lower structure's stress, so its numbers aren't this crystal's.", "The remaining notes are on the crystal's structure and ground state.", "Another structure of this formula, one from the Materials Project in space group Pnma, lies 31 meV per atom below the crystal."]}, "run_times": {"this_property": ["r²SCAN relaxation in a fixed cell for the elastic constants, 6 runs (18 atoms, 75 k-points): from 19 s (4 steps) to 33 s (8 steps) on 16 vCPUs (AMD EPYC), summing to 2.6 min."]}}